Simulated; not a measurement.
{"formula": "K3NaOs2O8", "space_group": "P-3m1", "property": "magnetic ground state among collinear orders", "method": {"name": "r²SCAN", "program": "dft", "known_error": "On insulators without a U in our tests, it told rightly whether a magnet has a net moment or is an antiferromagnet in 124 of 135, missed measured ordered moments by 0.4 μB on average, and gave an order to 9 of 22 that really have none. Its competing phases and elements may have used any of our builds. Put on one zero, their energies agreed within 0.13 meV per atom in nine of ten, but about one magnetic run in fifty ended in another state."}, "notes": ["The moments are spins alone, and a site's is that within a sphere whose radius is about 0.4 of its atom's shortest bond. That holds only a third to three quarters of a 4d or 5d ion's spin.", "A label such as O1 counts that element's sites, in the structure's order.", "The values with spin–orbit coupling rest on a further run, with no atom moved and the spins started along c. All the others leave it out.", "With spin–orbit coupling a gap in r²SCAN is usually too narrow, so it needn't be nearer the real one than the gap without.", "The magnetic orders were compared without spin–orbit coupling, which is strong on Os, and can change which is lowest."], "caution": "Some of these results are doubtful; see the notes after them.", "structure": {"cell": {"a": 5.94, "c": 7.673}, "sites": [["K", "1a", 0, 0, 0], ["K", "2d", "1/3", "2/3", 0.3568], ["Na", "1b", 0, 0, 0.5], ["Os", "2d", "1/3", "2/3", 0.7953], ["O", "2d", "1/3", "2/3", 0.0256], ["O", "6i", 0.1744, 0.8256, 0.6973]], "relaxed_in": "r²SCAN", "starting_structure": "a calculated one, made by putting other elements into a structure from the Materials Project or the Crystallography Open Database and relaxing it with the learned potential PET-OMat"}, "values": {"magnetic_order": "antiferromagnetic", "kind_of_order_is_decided_in_this_method": true, "net_moment_μB_per_formula_unit": 0.0, "site_moments_μB": {"Os": [0.66, -0.66], "O1": [0.14, -0.14], "O2": [0.18, -0.18]}, "with_spin_orbit": {"sizes_of_spin_moments_μB": {"Os": 0.64, "O": 0.17}}, "without_it_on_the_same_k_points": {"sizes_of_spin_moments_μB": {"Os": 0.66, "O": 0.17}}, "list_of_orders": [{"order": "the ground state's order (spins opposed in 1/3 of the Os–Os pairs at 4.65 Å and 2/3 at 5.68 Å)", "energy_meV_per_magnetic_atom": -7.1}, {"order": "spins opposed in 2/3 of the Os–Os pairs at 4.65 Å and 2/3 at 5.68 Å", "energy_meV_per_magnetic_atom": -6.7}, {"order": "spins opposed in 1/3 of the Os–Os pairs at 4.65 Å and 1/3 at 5.68 Å", "energy_meV_per_magnetic_atom": -5.9}, {"order": "spins opposed in 2/3 of the Os–Os pairs at 4.65 Å and 1/3 at 5.68 Å", "energy_meV_per_magnetic_atom": -5.5}, {"order": "spins opposed in all of the Os–Os pairs at 4.65 Å and all at 5.68 Å", "energy_meV_per_magnetic_atom": -2.3}, {"order": "parallel spins", "energy_meV_per_magnetic_atom": 0}]}, "ground_state": {"method": "r²SCAN", "program": "dft", "energy_above_hull_meV_per_atom": 62}, "notes_on_the_results": {"notes": ["By their coarse meshes of k-points, the list's energies can be several meV off.", "Spins are opposed in 1/3 of the Os–Os pairs at 4.65 Å and in 2/3 at 5.68 Å. The spins form alternating (011) layers, 4.3 Å apart.", "This is the lowest state found from nine collinear starts. The list's distances and energies, per Os, are from rougher runs with fewer k-points, on the structure relaxed from parallel spins. With the full k-points, and relaxed only where that promised a gain, this state lies 7.1 meV per Os below parallel spins. Relaxing this order promised next to no gain, so its structure is the one to which the parallel start relaxed. The list leaves out further states, from −3.6 up.", "Without a U, the gap in r²SCAN of a compound with moments on an open d shell can be several times too narrow."]}}